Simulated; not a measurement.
{"formula": "LiSi2N3", "space_group": "Cmc2_1", "property": "point defect", "of": {"defect": "O on N's site", "site": ["N", "4a", 0, 0.2255, 0.5666]}, "method": {"name": "HSE06 supercell at one k-point, with the atoms held where r²SCAN left them after a search in PBEsol, and corrected for its size", "program": "VASP 6.6.1, with our DFT code for the band gap and the permittivities, and pydefect 0.10.1 for the correction"}, "notes": ["Only the nearest neighbours are listed, so longer bonds may be left out.", "The remaining notes are on the crystal's structure and ground state.", "The gap in r²SCAN is typically 20 to 30% too narrow, by our tests."], "caution": "Some of these results are doubtful; see the notes after them.", "values": {"host_band_gap_eV": 6.51, "stable_charges": [1, -1, -2, -3], "transition_levels": [{"charges": "+1/-1", "above_valence_band_eV": 4.8, "below_conduction_band_eV": 1.71}, {"charges": "-1/-2", "above_valence_band_eV": 5.73, "below_conduction_band_eV": 0.78}, {"charges": "-2/-3", "above_valence_band_eV": 5.9, "below_conduction_band_eV": 0.6}]}, "structure": {"cell": {"a": 9.206, "b": 5.286, "c": 4.778}, "sites": [["Li", "4a", 0, 0.159, 0], ["Si", "8b", 0.1658, 0.3366, 0.4875], ["N", "4a", 0, 0.2255, 0.5666], ["N", "8b", 0.1981, 0.3606, 0.126]], "relaxed_in": "r²SCAN", "starting_structure": "a calculated one from the Materials Project"}, "ground_state": {"method": "r²SCAN", "program": "our DFT code", "energy_above_hull_meV_per_atom": 0, "magnetic_order": "none"}, "notes_on_the_results": {"notes": ["Charges from +1 to −3 were calculated, in a supercell of 96 atoms whose images lie 10.6 Å apart. There, at one mean-value k-point, away from Γ, VASP relaxed 21 defect structures with PBEsol, and then, with r²SCAN, the best at each charge that the defect held. A relaxation stops, often at its first step in the second functional, once it is predicted to gain under 4 meV more in the first or 8 meV in the second, and that gain is counted. One that runs out of steps may have up to 50 meV left. The size correction (after Kumagai and Oba) uses a static permittivity of 7.7 to 9.5 by axis. Of two sites it is on the one that is lowest at a charge of +1, by 1.02 eV in PBEsol. Its other charges were started only there, and on another site its levels may differ.", "VASP then ran HSE06 on five of the defect's structures and on the perfect cell, with the atoms held. Those are the states that were stable in r²SCAN or might become so, and the hybrid hasn't tested any other charge. The valence-band top is the perfect cell's highest level, moved by r²SCAN's step from its k-point to the true top, and the gap of 6.5 eV is HSE06's by our DFT code.", "As the Fermi level rises through the gap, the defect's charge goes from +1 to −1, then −2, then −3. (+1/−1) lies 4.80 eV above the valence-band top and 1.71 eV below the conduction-band bottom. It takes more than one electron at once (negative U), and there the charge 0 lies 0.49 eV higher. (−1/−2) lies 5.73 eV above the valence-band top and 0.78 eV below the conduction-band bottom. (−2/−3) lies 5.90 eV above the valence-band top and 0.60 eV below the conduction-band bottom.", "Counting from the valence-band top, the study from r²SCAN's energies, in the same gap, has (+1/−1) at 4.83 eV; (−1/−2) at 5.77 eV; (−2/−3) at 6.06 eV.", "At a charge of +1, it has 2 Si at 1.70 Å and 1 Li at 2.24 Å, where N had 2 Si at 1.68 Å and 2 Li at 2.06 to 2.10 Å (of which 1 Li is now 2.33 Å away). At a charge of −1, it has 2 Si at 1.80 Å and 2 Li at 1.86 to 1.94 Å, where N had 2 Si at 1.68 Å and 2 Li at 2.06 to 2.10 Å, and lies 0.6 Å off the site. At a charge of −2, with one unpaired electron and 55% of the atoms' spin on two Si, one O and one Li, it has 2 Li at 1.74 to 2.01 Å and 2 Si at 1.78 Å, where N had 2 Si at 1.68 Å and 2 Li at 2.06 to 2.10 Å (of which 1 Li is now 2.77 Å away), and lies 0.9 Å off the site. At a charge of −3, it has 2 Si at 1.78 to 1.84 Å and 1 Li at 1.79 Å, where N had 2 Si at 1.68 Å and 2 Li at 2.06 to 2.10 Å (of which 1 Li is now 3.25 Å away and 1 Si is now 2.20 Å away), and lies 1.5 Å off the site.", "The charge −2 is stable by only 0.08 eV, which is within this method's error, so it may not be stable at all. In the study in r²SCAN, the last electron at a charge of −2 and −3 is bound hardly more deeply, if at all, than one that traps itself in the perfect crystal, which gains 0.60 eV with its self-interaction avoided. So it may belong or pass to the host, and those charges may not be stable. HSE06 often makes so wide a gap too narrow, by a few tenths of an eV or, in the widest, by over 2 eV, so levels may lie further from one edge or both than is given, and one just inside the true gap may be missed."], "on_the_method": {"known_error": "Twenty donors' levels were 0.13 eV from measured ones on average, but the eight deeper than 0.1 eV were 0.3 off and the worst 1.2."}}, "run_times": {"this_property": ["Our DFT code, r²SCAN single point (12 atoms, 96 k-points): 4 s on 4 vCPUs (Intel Xeon 6975P-C).", "Our DFT code, HSE06 single point with band energies (12 atoms, 48 k-points, bands at 6 k-points): 32 s on 16 vCPUs (AMD EPYC).", "Our DFT code, r²SCAN single point with band energies (12 atoms, 216 k-points, bands at 4 k-points): 13 s on 4 vCPUs (Intel Xeon).", "Our DFT code, r²SCAN DFPT Γ-point phonons, permittivity and Born charges with their ground state (12 atoms, 96 k-points, further k-points of its own for the field's response): 46 s on 4 vCPUs (Intel Xeon 6975P-C).", "pydefect, finite-size charge corrections, 26 runs: 2 to 3 s each on 4 vCPUs, summing to 66 s.", "Its runs, timed or not, include those on the perfect crystal, and the semilocal search for the defect's structures."]}}